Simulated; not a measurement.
{"formula": "GaAsO3", "space_group": "Cm", "property": "elastic stiffness", "method": {"name": "r²SCAN, from the stresses under strains of about 1% with the atoms relaxed, at 0 K", "program": "dft", "known_error": "In our tests of r²SCAN on semiconductors and insulators without moments, the bulk modulus was typically 6% from the measured one (167 crystals), and the shear modulus 4%, mostly too high (57)."}, "notes": ["The constants are the independent ones, in Voigt's notation, with x along a and y in the plane of a and b.", "The remaining notes are on the crystal's structure and ground state.", "The gap in r²SCAN is typically 20 to 30% too narrow, by our tests."], "caution": "The crystal's structure or ground state is in some doubt; see the notes after the results.", "structure": {"cell": {"a": 5.861, "b": 5.495, "c": 3.886, "beta": 94.33}, "sites": [["Ga", "2a", 0, 0, 0], ["As", "2a", 0.3795, 0, 0.6306], ["O", "2a", 0.0774, 0, 0.4819], ["O", "4b", 0.3059, 0.2284, 0.9389]], "relaxed_in": "r²SCAN", "starting_structure": "a calculated one from the Alexandria database"}, "values": {"bulk_modulus_GPa": null, "shear_modulus_GPa": null, "young_modulus_GPa": null, "poisson_ratio": null, "elastically_stable": false, "elastic_constants_GPa": {"C11": 108, "C12": 35.9, "C13": 101, "C22": 232, "C23": 125, "C33": 144, "C44": 60.9, "C55": 73.7, "C66": -7.8, "C15": 11.6, "C25": 35.5, "C35": 40.2, "C46": 8.8}, "density_g_per_cm3": 5.13}, "ground_state": {"method": "r²SCAN", "program": "dft", "energy_above_hull_meV_per_atom": 86, "magnetic_order": "none"}, "notes_on_the_results": {"notes": ["The crystal is mechanically unstable, and has no moduli: a strain in the proportions ε₄ = −0.1, ε₆ = 1 lowers its energy.", "The remaining notes are on the crystal's structure and ground state.", "The crystal's relaxation moved far from the starting structure."]}, "run_times": {"this_property": ["r²SCAN relaxation in a fixed cell for the elastic constants, 5 runs (5 atoms, 288 k-points): from 11 s (1 step) to 22 s (5 steps) on 4 vCPUs (AMD EPYC), summing to 90 s.", "r²SCAN relaxation in a fixed cell for the elastic constants, 4 runs (5 atoms, 288 k-points): from 9 s (4 steps) to 13 s (5 steps) on 16 vCPUs (AMD EPYC), summing to 47 s.", "Together these used 19 vCPU-minutes."]}}